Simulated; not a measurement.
{"property": "capture of carriers at a defect's level", "host": "α-quartz SiO₂", "formula": "SiO2", "space_group": "P3_221", "defect": "Mg on a site of Si", "symbol": "Mg_Si", "level": "(-1/-2)", "series": ["Capture at the levels of Mg_Si in α-quartz SiO₂", "Capture at the (-1/-2) level of Mg_Si in α-quartz SiO₂, alone and with a neighbouring defect", "Capture at the (-1/-2) level of defects on a site of Si in α-quartz SiO₂", "Capture at the (-1/-2) level of Mg on a cation's site, in several hosts"], "method": "Every value is calculated by DFT, and not measured, in our plane-wave PAW DFT code. Each is under its method's name: the screened hybrid HSE06; DD-r²SCAN, which is r²SCAN with a share of 1/ε∞ = 0.417 of unscreened exact exchange; the middle-range hybrid HISS; or plain r²SCAN, whose gap is too narrow. The cell has 144 sites, on r²SCAN's lattice, with one mean-value k-point and smooth cutoffs centred on 510 eV (HSE06 and HISS) and 540 eV (DD-r²SCAN and r²SCAN). Each charge's start came from a search of many sites, shapes and spins in r²SCAN and HSE06, on an earlier build. HSE06 relaxed those starts. To find two states that a downhill path joins, one charge's structure is then given the other charge and relaxed. Each method relaxed both states at those spins, and followed each along the line through the minima, with closed shells kept unpolarised. Lower electronic states were searched for at both minima's structures, and not at the other points. The points take a looser SCF tolerance than the default, which moved a test's energy by under 0.2 meV. Where the carrier leaves its orbital on the defect, the difference of the two curves is extended as a straight line. Levels have Kumagai and Oba's correction (Phys. Rev. B 89, 195205), and count from that method's own band edges. The ions beyond the cell are added, as a second vibration that a point charge displaces, to the relaxation energies, Huang–Rhys factors, light, barriers and cross-sections. Cross-sections follow Alkauskas, Yan and Van de Walle (Phys. Rev. B 90, 075202), on each method's anharmonic curves. All take HSE06's electron–phonon coupling with the bands within 26 meV of the edge, uncorrected for the cell's charge, and a point charge's Sommerfeld factor at HSE06's harmonic mean mass. That analysis is by our own code. There is no spin–orbit coupling, dispersion term, vibrational entropy or narrowing of the gap by vibrations.", "lab_check": {"result": "This kind missed most of the marks that were set before it was compared with measurements. Only its levels passed. The figures are HSE06's, mostly for Si, Ge and GaN, and no gate oxide or silicon nitride was checked.", "levels": "Passed in HSE06 and DD-r²SCAN, and missed in the other two. 55 of 57 were found, and missed by 0.13 eV on average (10% of the gap), and by up to 0.67. DD-r²SCAN's missed by 0.13, HISS's by 0.18 and r²SCAN's by 0.28. Differences within a host missed by 0.14 eV, which is 90% of their mean size, though those over 0.2 eV had the right sign in 93% of pairs. The only three in oxides (Ga₂O₃ and ZnO) were all about 0.4 eV too shallow (34 to 71% of their depth). HSE06's gaps of GaN and AlN are 8% too narrow, and the other hybrids' 5 to 16% too wide. Oxides' gaps may be further off.", "relaxation_energies": "Missed. 20 were too large by 0.17 eV on average (53% of the measured mean), as an offset and not a factor, and the other hybrids' were larger still. In GaN about 0.07 eV of that comes from how the measured ones are defined. Changes within a host were good to 28%, and those over 0.1 eV had the right sign in 96% of pairs. Ten phonon energies were 37% too low, largely as they leave out the ions beyond the cell.", "light": "Missed. All 16 energies were too low, by 0.45 eV on average (17%; DD-r²SCAN's missed by 12% and HISS's by 11%) and by up to 1.3 in ZnO, though changes over 0.2 eV within a host all had the right sign. Ten widths in GaN were within 11% on average, but their order was unreliable.", "cross_sections": "Missed badly. 30 of 44 got a value. The 16 that release under three times their relaxation energy were off by a median factor of 10, and by up to 10⁵. The other 14 were off by a median factor of about 6,000, and by up to 10¹⁰ or more, nearly all too low, as were all 7 at attractive centres.", "barriers": "Missed. The cross-sections' own had a value for only 11, which missed by 0.02 eV on average, or as much as their size. Of the 16 classical barriers on the curves, 8 were under 0.1 eV, and the rest were 0.12 to 2.3 eV. So a high barrier or a small cross-section here doesn't show that the real capture is slow."}, "known_error": "A random sample, of 69 levels of 25 defects, was repeated in HSE06 in a cell about twice as large, at one k-point. In gaps over 2 eV the levels moved by 0.3% of the gap on average, the relaxation energies by 1.5% of their mean and the barriers by 5% of theirs. In narrower gaps those were 1.3%, 7% and 27%, the last mostly in a few cases. Cross-sections typically moved under twofold, but at worst by over 10⁵ (in Ge). By the later, fuller set of those repeats, about one in nine distances between the minima, and one in seven Huang–Rhys factors, moved by 10% or more. Searching 26 crossings in all coordinates changed their barriers by about 20% of their mean, and lowered 5 by over 0.1 eV. In a small cell, VASP's HSE06 repeated 172 sums of the two relaxation energies to 0.3% of their mean in the wider gaps, and to 0.5% in the narrower. In one more it ended in another electronic state, and was 55% higher. A barrier that rests on an extended curve is rough. Searching 61 defects again, with three times the random moves, found a lower state at 7 of their 183 stable charges (4%).", "definitions": "Q is the mass-weighted distance along the straight line from the higher charge's minimum (x = 0) to the lower's (x = 1). A charge's relaxation energy is its energy at the other's structure above its own minimum. Its phonon energy is from the cell's curvature along Q about that minimum, and its Huang–Rhys factor counts the phonons in its relaxation. A barrier on the curves is the least classical energy at which the two states meet, with the carrier at its band's edge. Tunnelling or a crossing off the line can make a real activation energy far lower, and a repulsive centre's field adds to it. Marcus's is (released − λ)²/4λ, for the mean relaxation energy λ, where the two are within twofold. A capture is inverted if it releases more than the final charge's relaxation energy. Light's energies are vertical ones, between the level and that band's edge. They're given where they lie in the gap and both charges keep the carrier on the defect, and don't show that it glows. A width is at half height, for a Gaussian. It takes one vibration along the line for all those in the cell, and so is narrower than they would give wherever soft and stiff ones both take part. A cross-section is for direct capture by many phonons alone, into one final structure, and is the coefficient over √(3kT/m), with the density-of-states mass. It leaves out capture through excited or hydrogen-like states, other vibrations, Auger capture and light, so a real one can be far larger. The carrier is taken to be in its band, though many oxides trap holes by themselves. A host's atom between the sites, with an empty site beside it, has sometimes just swung aside by about 1 Å, with its bonds whole. A small v is a vacancy.", "notes_with_values_in_HSE06_unless_they_name_another_method": ["Some of these results are doubtful; see the notes after them."], "band_gap_eV": {"HSE06": 7.82, "DD-r²SCAN": 10.58, "HISS": 8.97, "r²SCAN": 6.61}, "level_above_valence_band_eV": {"HSE06": 3.02, "DD-r²SCAN": 4.88, "HISS": 3.7, "r²SCAN": 2.44}, "distance_between_the_minima_u½Å": {"HSE06": 2.56, "DD-r²SCAN": 2.43, "HISS": 2.48, "r²SCAN": 1.41}, "longest_move_of_an_atom_Å": {"HSE06": 0.21, "DD-r²SCAN": 0.22, "HISS": 0.23, "r²SCAN": 0.09}, "part_of_each_relaxation_energy_from_ions_beyond_the_cell_eV": 0.33, "states": [{"charge": -1, "net_spin_μB": 1, "structure_in_HSE06": "One Mg lies 0.35 Å from a 4-fold site of Si, with 4 O at 1.84 to 2.02 Å.", "relaxation_energy_eV": {"HSE06": 0.83, "DD-r²SCAN": 1.53, "HISS": 1.32, "r²SCAN": 0.64}, "phonon_energy_meV": {"HSE06": 30, "DD-r²SCAN": 39, "HISS": 38, "r²SCAN": 36}, "Huang_Rhys_factor": {"HSE06": 19.0, "DD-r²SCAN": 33.0, "HISS": 29.0, "r²SCAN": 11.0}}, {"charge": -2, "net_spin_μB": 0, "structure_in_HSE06": "One Mg lies on a 4-fold site of Si, with 4 O at 1.89 to 1.90 Å.", "relaxation_energy_eV": {"HSE06": 1.36, "DD-r²SCAN": 1.7, "HISS": 1.68, "r²SCAN": 0.7}, "phonon_energy_meV": {"HSE06": 38, "DD-r²SCAN": 48, "HISS": 46, "r²SCAN": 40}, "Huang_Rhys_factor": {"HSE06": 30.0, "DD-r²SCAN": 31.0, "HISS": 32.0, "r²SCAN": 12.0}}], "electron_capture": {"reaction": "Mg_Si(-1) + e⁻ → Mg_Si(-2)", "centre": "repulsive", "energy_released_eV": {"HSE06": 4.8, "DD-r²SCAN": 5.7, "HISS": 5.27, "r²SCAN": 4.17}, "barrier_rests_on_an_extended_curve_in": "r²SCAN", "barrier_on_the_curves_eV": {"r²SCAN": "over 2.5"}, "Marcus's_barrier_eV": {"HSE06": "over 2.5", "DD-r²SCAN": "over 2.5", "HISS": 2.38, "r²SCAN": "over 2.5"}, "emitted_light_eV": {"HSE06": 3.45, "DD-r²SCAN": 4.0, "HISS": 3.59, "r²SCAN": 3.47}, "its_width_at_0_K_eV": {"HSE06": 0.68, "DD-r²SCAN": 0.74, "HISS": 0.73, "r²SCAN": 0.56}, "absorbed_light_that_frees_the_carrier_eV": {"HSE06": 5.63, "DD-r²SCAN": 7.23, "HISS": 6.59, "r²SCAN": 4.81}, "doubts_on_the_cross_section": "In HSE06 the capture releases over three times its relaxation energy, where one vibration gives far too little, and other routes usually take over. A point charge overstates the repulsion of so heavy or weakly screened a carrier.", "direct_multiphonon_cross_section_at_300_K_cm²": {"HSE06": "under 1e-24", "DD-r²SCAN": "under 1e-24", "HISS": "under 1e-24", "r²SCAN": "under 1e-24"}, "in_HSE06": {"coupling_eV_per_u½Å": 0.0054, "coupling_taken_at": "Mg_Si(-2)", "Sommerfeld_factor_at_300_K": 3.5e-05}}, "hole_capture": {"reaction": "Mg_Si(-2) + h⁺ → Mg_Si(-1)", "centre": "attractive", "energy_released_eV": {"HSE06": 3.02, "DD-r²SCAN": 4.88, "HISS": 3.7, "r²SCAN": 2.44}, "barrier_rests_on_an_extended_curve_in": "DD-r²SCAN, HISS and r²SCAN", "barrier_on_the_curves_eV": {"HSE06": "not found, as the level stops moving", "DD-r²SCAN": "over 2.5"}, "Marcus's_barrier_eV": {"HSE06": 0.85, "DD-r²SCAN": 1.65, "HISS": 0.81, "r²SCAN": 1.16}, "emitted_light_eV": {"HSE06": 2.19, "DD-r²SCAN": 3.35, "HISS": 2.38, "r²SCAN": 1.79}, "its_width_at_0_K_eV": {"HSE06": 0.51, "DD-r²SCAN": 0.66, "r²SCAN": 0.53}, "absorbed_light_that_frees_the_carrier_eV": {"HSE06": 4.38, "DD-r²SCAN": 6.58, "HISS": 5.38, "r²SCAN": 3.14}, "doubts_on_the_cross_section": "An attractive centre often captures much faster through its hydrogen-like states.", "direct_multiphonon_cross_section_at_300_K_cm²": {"DD-r²SCAN": "under 1e-24", "HISS": 5.2e-21, "r²SCAN": 1.5e-20}, "in_HSE06": {"coupling_eV_per_u½Å": 0.0082, "coupling_taken_at": "Mg_Si(-1)", "Sommerfeld_factor_at_300_K": 130.0}}, "agreement_between_methods": {"the_level_lies": {"in the gap's lower half": "HSE06, DD-r²SCAN, HISS and r²SCAN"}, "the_lower_barrier_on_the_curves_is": {"the electron's": "DD-r²SCAN", "the hole's": "HISS and r²SCAN"}, "the_electron's_capture_is": {"inverted": "HSE06, DD-r²SCAN, HISS and r²SCAN"}, "the_hole's_capture_is": {"inverted": "HSE06, DD-r²SCAN, HISS and r²SCAN"}, "range_of_λ_among_the_hybrids_as_percent_of_its_mean": 37}, "atoms_in_HSE06": {"orbital_that_takes_the_carrier": "By Löwdin's projections at x = 0.5 and one k-point, which can make like atoms differ, it has 55% on O4 (mostly p), 21% on O3 (mostly p) and 6% on O1 (mostly p), and 0% on the half of the atoms that is furthest from the defect.", "columns": "atom | place at x = 0, in Å from the defect's middle | move to x = 1, in Å | moments at x = 0 and 1, in μB | Bader charges likewise", "nearest_atoms": ["Mg1 | 0.00 0.00 0.00 | -0.12 -0.13 0.10 | 0.01 0.00 | 1.75 1.75", "O1 | 1.66 0.19 0.77 | 0.00 -0.06 -0.10 | 0.02 0.00 | -1.65 -1.66", "O2 | -0.88 1.55 -0.49 | 0.05 -0.03 0.01 | 0.00 0.00 | -1.66 -1.66", "O4 | -1.17 -0.87 1.40 | 0.02 0.04 0.14 | 0.71 0.00 | -1.02 -1.66", "Si1 | -2.70 -0.59 1.94 | 0.09 0.03 0.03 | 0.03 0.00 | 3.33 3.33", "O5 | -3.65 -0.10 0.75 | 0.03 0.04 0.04 | 0.01 0.00 | -1.67 -1.68", "O6 | -2.53 0.55 3.06 | -0.18 0.05 0.08 | 0.05 0.00 | -1.65 -1.68"]}, "curves_in_HSE06": {"columns": "x | Q in u½Å | the cell's energy in eV above its own minimum, of Mg_Si(-1) | of Mg_Si(-2). Brackets mark a point that the curve leaves out, as one charge's electrons are changing their state there or before it, and a dash one that wasn't obtained.", "points": ["-1.80 | -4.61 | 2.607 | 7.187", "-1.34 | -3.43 | 1.407 | 5.111", "-0.89 | -2.29 | 0.610 | 3.433", "-0.46 | -1.19 | 0.159 | 2.113", "0.00 | 0.00 | 0.000 | 1.023", "0.25 | 0.64 | 0.042 | 0.588", "0.50 | 1.28 | 0.156 | 0.267", "0.75 | 1.92 | 0.314 | 0.068", "1.00 | 2.56 | 0.500 | 0.000", "1.36 | 3.48 | 0.843 | 0.149", "1.72 | 4.40 | (1.385) | 0.610", "2.08 | 5.32 | (2.231) | 1.408", "2.45 | 6.27 | – | 2.605"]}, "host_crystal": {"primitive_cell_Å": ["4.9192 0.0000 0.0000", "-2.4596 4.2602 0.0000", "0.0000 0.0000 5.4160"], "supercell_matrix": [[-2, 1, 0], [-2, -3, 0], [2, 1, 2]], "nearest_image_Å": 13, "means_over_directions_in_r²SCAN": {"optical_permittivity": 2.4, "static_permittivity": 4.5, "mean_longitudinal_optical_phonon_meV": 124}, "masses_of_one_band_and_valley_in_HSE06": {"electron": {"density_of_states": 0.49, "harmonic_mean": 0.49}, "hole": {"density_of_states": 4.2, "harmonic_mean": 3.0}}}, "notes_on_the_results": {"notes_with_values_in_HSE06_unless_they_name_another_method": ["In HSE06 the level stops moving along the line before it reaches the valence band. An excited state, which an extended curve may follow, or other motions could still take it there, so this doesn't show that holes are captured slowly.", "In HSE06 the carrier moves to other atoms on the way to the valence band, and the curves follow it. Its first orbital might still reach the band.", "In HISS the carrier changes its orbital on the defect between the minima. The curves keep to one orbital, so barriers beyond that change are less sure.", "A level that involves a strongly relaxed state can depend on the cell. "]}, "run_times": ["HSE06 relaxation and search for lower electronic states in our DFT code, 3 runs (144 atoms): 17 to 31 s each on one H100.", "HSE06 in our DFT code: both charges' relaxations, the points of both curves, and the searches for lower electronic states (144 atoms): 132 s on one H100.", "HSE06 relaxation of the perfect supercell, and band edges in the primitive cell, in our DFT code (144 atoms): 15 s on one H200.", "HSE06 electron–phonon couplings with the band edges in our DFT code (144 atoms): 117 s on one H100.", "DD-r²SCAN in our DFT code: both charges' relaxations, the points of both curves, and the searches for lower electronic states (144 atoms): 243 s on one H100.", "DD-r²SCAN relaxation of the perfect supercell, and band edges in the primitive cell, in our DFT code (144 atoms): 14 s on one H200.", "HISS in our DFT code: both charges' relaxations, the points of both curves, and the searches for lower electronic states (144 atoms): 179 s on one H100.", "HISS relaxation of the perfect supercell, and band edges in the primitive cell, in our DFT code (144 atoms): 24 s on one H200.", "r²SCAN in our DFT code: both charges' relaxations, the points of both curves, and the searches for lower electronic states (144 atoms): 553 s on 32 vCPUs (AMD EPYC).", "r²SCAN relaxation of the perfect supercell, and band edges in the primitive cell, in our DFT code (144 atoms): 10 s on 32 vCPUs (AMD EPYC)."]}